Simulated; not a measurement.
{"formula": "TeO2", "space_group": "Pbca", "property": "phonon spectrum", "method": {"name": "harmonic phonons by finite displacements in r²SCAN+rVV10", "program": "The DFT code for the forces and phonopy 4.13 for the interpolation, with our own scripts for the force constants and sums", "known_error": "In our tests of r²SCAN on insulators without moments, the highest optical frequency at Γ, without any longitudinal shift, was typically 1.3% from the measured one (91 crystals) and the entropy at 298 K 1.2% (62), with nine in ten within about 6 and 4%, but one soft polar mode was 30% too low."}, "notes": ["The force constants are from frozen waves at 8 distinct wavevectors, on a superlattice that is at least 10 Å across.", "The LO–TO splitting is from Born charges and ε∞ found by perturbation theory with r²SCAN.", "The optical frequencies at Γ are without the shift of the longitudinal modes.", "The sums over the modes are given whether or not the crystal survives to each temperature, and leave out anharmonicity and thermal expansion.", "An instability between the calculated wavevectors could be missed, as could a weak one to a uniform strain.", "The Debye temperature is that of a Debye spectrum with the same mean frequency, and can lie far from the usual one, which rests on the sound waves.", "Wavevectors q are in the reciprocal axes of the conventional cell.", "The values leave out spin–orbit coupling.", "The remaining notes are on the crystal's structure and ground state.", "A real form can lie above another if it is made at high pressure or temperature. DFT can also misrank two forms, as r²SCAN puts rutile above anatase, and hcp Co above bcc.", "The gap in r²SCAN+rVV10 is typically 20 to 30% too narrow, by our tests."], "caution": "Some of these results are doubtful; see the notes after them.", "structure": {"cell": {"a": 5.359, "b": 5.61, "c": 12.159}, "sites": [["Te", "8c", 0.0205, 0.123, 0.1177], ["O", "8c", 0.139, 0.1697, 0.9715], ["O", "8c", 0.2137, 0.0808, 0.6666]], "relaxed_in": "r²SCAN+rVV10", "starting_structure": "a measured one from the Crystallography Open Database"}, "values": {"has_imaginary_modes": false, "highest_frequency_cm-1": 773, "optical_frequencies_at_gamma_cm-1": [29, 43, 55, 57, 66, 66, 72, 90, 93, 105, 111, 147, 148, 167, 171, 172, 174, 179, 181, 189, 194, 215, 217, 218, 218, 235, 237, 241, 243, 243, 253, 272, 276, 282, 284, 315, 322, 322, 328, 329, 339, 357, 360, 366, 397, 404, 409, 445, 445, 446, 446, 484, 484, 555, 558, 571, 576, 583, 583, 632, 634, 656, 657, 684, 708, 711, 711, 713, 755], "highest_longitudinal_frequency_at_gamma_cm-1": 773, "frequencies_at_zone_boundary_cm-1": {"q = (0, 0, 1/2)": [19, 19, 28, 28, 38, 38, 62, 62, 70, 70, 91, 91, 108, 108, 148, 148, 168, 168, 178, 178, 179, 179, 193, 193, 217, 217, 219, 219, 233, 233, 236, 236, 252, 252, 274, 274, 286, 286, 324, 324, 335, 335, 337, 337, 358, 358, 393, 393, 403, 403, 445, 445, 447, 447, 484, 484, 560, 560, 574, 574, 583, 583, 633, 633, 657, 657, 709, 709, 712, 712, 756, 756], "q = (1/2, 1/2, 1/2)": [44, 44, 44, 44, 76, 76, 76, 76, 78, 78, 78, 78, 149, 149, 149, 149, 154, 154, 154, 154, 204, 204, 204, 204, 215, 215, 215, 215, 235, 235, 235, 235, 268, 268, 268, 268, 287, 287, 287, 287, 339, 339, 339, 339, 368, 368, 368, 368, 436, 436, 436, 436, 470, 470, 470, 470, 576, 576, 576, 576, 635, 635, 635, 635, 689, 689, 689, 689, 706, 706, 706, 706], "q = (1/2, 1/2, 0)": [44, 44, 44, 44, 74, 74, 74, 74, 79, 79, 79, 79, 149, 149, 149, 149, 154, 154, 154, 154, 204, 204, 204, 204, 214, 214, 214, 214, 235, 235, 235, 235, 268, 268, 268, 268, 286, 286, 286, 286, 340, 340, 340, 340, 368, 368, 368, 368, 436, 436, 436, 436, 470, 470, 470, 470, 576, 576, 576, 576, 635, 635, 635, 635, 689, 689, 689, 689, 706, 706, 706, 706], "q = (1/2, 0, 0)": [49, 49, 53, 53, 74, 74, 77, 77, 80, 80, 89, 89, 143, 143, 147, 147, 158, 158, 163, 163, 183, 183, 191, 191, 219, 219, 225, 225, 237, 237, 239, 239, 269, 269, 276, 276, 307, 307, 314, 314, 334, 334, 342, 342, 359, 359, 362, 362, 442, 442, 450, 450, 468, 468, 470, 470, 542, 542, 542, 542, 594, 594, 595, 595, 668, 668, 672, 672, 758, 758, 758, 758], "q = (1/2, 0, 1/2)": [51, 51, 51, 51, 75, 75, 75, 75, 84, 84, 84, 84, 144, 144, 144, 144, 161, 161, 161, 161, 187, 187, 187, 187, 222, 222, 222, 222, 238, 238, 238, 238, 272, 272, 272, 272, 311, 311, 311, 311, 337, 337, 337, 337, 362, 362, 362, 362, 446, 446, 446, 446, 469, 469, 469, 469, 542, 542, 542, 542, 595, 595, 595, 595, 670, 670, 670, 670, 758, 758, 758, 758], "q = (0, 1/2, 0)": [60, 60, 68, 68, 72, 72, 74, 74, 104, 104, 104, 104, 140, 140, 142, 142, 164, 164, 167, 167, 180, 180, 184, 184, 220, 220, 226, 226, 236, 236, 238, 238, 258, 258, 262, 262, 317, 317, 318, 318, 328, 328, 334, 334, 367, 367, 373, 373, 428, 428, 429, 429, 474, 474, 482, 482, 534, 534, 536, 536, 647, 647, 652, 652, 682, 682, 714, 714, 721, 721, 741, 741], "q = (0, 1/2, 1/2)": [60, 60, 60, 60, 77, 77, 77, 77, 104, 104, 104, 104, 141, 141, 141, 141, 165, 165, 165, 165, 182, 182, 182, 182, 223, 223, 223, 223, 237, 237, 237, 237, 260, 260, 260, 260, 320, 320, 320, 320, 328, 328, 328, 328, 371, 371, 371, 371, 428, 428, 428, 428, 478, 478, 478, 478, 535, 535, 535, 535, 650, 650, 650, 650, 693, 693, 693, 693, 735, 735, 735, 735]}, "dispersion_cm-1": {"(ζ, 0, 0)": {"ζ = 0": [0, 0, 0, 29, 43, 55, 57, 66, 66, 72, 90, 105, 111, 124, 147, 148, 167, 171, 172, 174, 179, 181, 189, 194, 215, 217, 218, 218, 235, 237, 241, 243, 243, 253, 276, 282, 284, 314, 315, 322, 322, 329, 339, 357, 360, 366, 368, 397, 404, 445, 445, 446, 446, 478, 483, 484, 555, 558, 571, 576, 583, 584, 632, 634, 656, 657, 684, 708, 711, 713, 755, 773], "ζ = 1/4*": [27, 31, 39, 44, 45, 58, 71, 73, 76, 86, 96, 101, 131, 134, 143, 145, 161, 162, 166, 173, 178, 184, 193, 195, 217, 220, 221, 224, 232, 236, 241, 244, 252, 255, 288, 289, 291, 302, 314, 320, 327, 329, 343, 353, 356, 360, 368, 374, 433, 439, 443, 451, 455, 471, 481, 482, 550, 550, 552, 553, 589, 592, 611, 619, 660, 663, 678, 683, 726, 734, 769, 772], "ζ = 1/2": [49, 49, 53, 53, 74, 74, 77, 77, 80, 80, 89, 89, 143, 143, 147, 147, 158, 158, 163, 163, 183, 183, 191, 191, 219, 219, 225, 225, 237, 237, 239, 239, 269, 269, 276, 276, 307, 307, 314, 314, 334, 334, 342, 342, 359, 359, 362, 362, 442, 442, 450, 450, 468, 468, 470, 470, 542, 542, 542, 542, 594, 594, 595, 595, 668, 668, 672, 672, 758, 758, 758, 758]}, "(0, ζ, 0)": {"ζ = 0": [0, 0, 0, 29, 43, 55, 57, 66, 66, 72, 90, 93, 105, 111, 148, 152, 167, 171, 174, 178, 179, 181, 189, 194, 215, 217, 218, 218, 235, 237, 241, 243, 243, 253, 272, 276, 282, 292, 315, 322, 328, 329, 339, 357, 360, 366, 397, 404, 409, 409, 445, 446, 446, 462, 483, 484, 555, 571, 576, 583, 583, 632, 634, 656, 657, 684, 708, 711, 711, 713, 725, 756], "ζ = 1/4*": [33, 41, 41, 44, 58, 65, 68, 69, 93, 96, 99, 103, 115, 119, 151, 152, 163, 166, 168, 169, 177, 177, 202, 203, 204, 206, 226, 232, 233, 238, 240, 241, 244, 245, 279, 288, 300, 304, 305, 315, 316, 334, 344, 354, 361, 361, 385, 391, 404, 413, 451, 454, 459, 467, 480, 483, 548, 554, 554, 555, 608, 646, 648, 653, 653, 701, 702, 708, 721, 722, 724, 757], "ζ = 1/2": [60, 60, 68, 68, 72, 72, 74, 74, 104, 104, 104, 104, 140, 140, 142, 142, 164, 164, 167, 167, 180, 180, 184, 184, 220, 220, 226, 226, 236, 236, 238, 238, 258, 258, 262, 262, 317, 317, 318, 318, 328, 328, 334, 334, 367, 367, 373, 373, 428, 428, 429, 429, 474, 474, 482, 482, 534, 534, 536, 536, 647, 647, 652, 652, 682, 682, 714, 714, 721, 721, 741, 741]}, "(0, 0, ζ)": {"ζ = 0": [0, 0, 0, 29, 43, 55, 57, 66, 66, 72, 90, 93, 105, 111, 147, 150, 167, 171, 172, 174, 181, 185, 189, 194, 215, 217, 218, 218, 235, 237, 241, 243, 243, 253, 272, 276, 284, 287, 322, 322, 328, 329, 339, 357, 360, 366, 366, 397, 404, 409, 445, 445, 446, 449, 483, 484, 558, 563, 571, 576, 583, 583, 632, 634, 656, 657, 708, 711, 711, 713, 755, 756], "ζ = 1/4*": [10, 15, 20, 26, 39, 50, 59, 65, 67, 72, 91, 92, 106, 110, 147, 149, 167, 169, 174, 176, 181, 182, 191, 194, 216, 218, 218, 218, 234, 235, 238, 239, 248, 253, 273, 276, 285, 287, 322, 326, 327, 330, 338, 351, 358, 359, 381, 399, 401, 407, 445, 445, 446, 448, 484, 484, 559, 562, 572, 575, 583, 583, 632, 634, 657, 657, 708, 710, 712, 713, 755, 756], "ζ = 1/2": [19, 19, 28, 28, 38, 38, 62, 62, 70, 70, 91, 91, 108, 108, 148, 148, 168, 168, 178, 178, 179, 179, 193, 193, 217, 217, 219, 219, 233, 233, 236, 236, 252, 252, 274, 274, 286, 286, 324, 324, 335, 335, 337, 337, 358, 358, 393, 393, 403, 403, 445, 445, 447, 447, 484, 484, 560, 560, 574, 574, 583, 583, 633, 633, 657, 657, 709, 709, 712, 712, 756, 756]}}, "density_of_states": {"bin_width_cm-1": 40, "percent_of_modes": [2, 9, 6, 7, 8, 11, 5, 7, 6, 5, 3, 7, 1, 3, 3, 3, 5, 4, 4, 1]}, "mean_frequency_cm-1": 329, "mean_frequency_by_element_cm-1": {"Te": 180, "O": 404}, "debye_temperature_of_the_mean_frequency_K": 632, "widest_gap_cm-1": 50, "branch_groups": [{"branches": 56, "range_cm-1": [0, 484], "kinetic_energy_percent": {"O": 59, "Te": 41}}, {"branches": 16, "range_cm-1": [534, 773], "kinetic_energy_percent": {"O": 93}}], "zero_point_energy_meV_per_atom": 61.3, "vibrational_free_energy_meV_per_atom": {"50 K": 61, "100 K": 58, "200 K": 46, "298 K": 26, "600 K": -72, "1000 K": -258}, "vibrational_entropy_J_per_K_mol_atoms": {"50 K": 2.7, "100 K": 7.2, "200 K": 15.9, "298 K": 23.1, "600 K": 38.2, "1000 K": 50.4}, "isochoric_heat_capacity_J_per_K_mol_atoms": {"50 K": 4.2, "100 K": 9.2, "200 K": 16.0, "298 K": 19.6, "600 K": 23.3, "1000 K": 24.3}, "isochoric_specific_heat_at_298_K_J_per_g_K": 0.369, "mean_on_site_force_constant_N_per_m": {"Te": 392, "O": 190}, "rms_displacement_along_one_axis_at_298_K_Å": null, "rms_displacement_along_one_axis_at_0_K_Å": null, "rms_displacement_by_axis_at_298_K_Å": null}, "measured": ["Measured on TeO2 (tetragonal, P41212): Debye temperature 232 K (single crystal, calorimetric, low-temperature limit, from heat capacity at 0.06-0.28 K, relaxation calorimetry).", "Measured on TeO2 (tetragonal, P41212): Debye temperature 250.5 K (293 K, from elastic constants, Hill average of measured single-crystal constants).", "Measured on TeO2 (P43212): Debye temperature 231.9 K (single crystal, 303 K, from elastic constants, resonant ultrasound elastic constants).", "Measured on TeO2 (P41212): heat capacity 66.5 J/(mol K) (298 K).", "Measured on TeO2 (P41212): heat capacity 63.9 J/(mol K), or 21.3 J/(K·mol of atoms) (298 K).", "Measured on TeO2 (P41212): heat capacity 63.9 J/(mol K) (298 K).", "Measured on TeO2 (P43212): highest zone-centre phonon 786 cm⁻¹ (single crystal, 85 K, Raman scattering).", "Measured on TeO2 (P41212): highest zone-centre phonon 786 cm⁻¹ (at 85 K, by Raman scattering, on a single crystal).", "Measured: standard entropy 16.8 cal/(mol K), or 23.4 J/(K·mol of atoms) (tellurite, 298.15 K).", "Measured: standard entropy 16.8 cal/(mol K) (tellurite, 298.15 K)."], "ground_state": {"method": "r²SCAN+rVV10", "program": "dft", "energy_above_hull_meV_per_atom": 7, "magnetic_order": "none"}, "notes_on_the_results": {"notes": ["No mode is imaginary at the wavevectors that were calculated. Between them the interpolation dips to 21i cm⁻¹ in a few modes, which is probably its own error. Calculated directly at q = (1/4, 1/4, 0), where it gave 20i, the lowest mode is 30 cm⁻¹.", "The zone's boundary is listed only where a wave doubles the cell. The softest mode there has 80% of its kinetic energy on Te and 20% on O, and moves the atoms mostly along a.", "The displacements are unsettled and may be far off, and the sums at 50 to 200 K are less sure than the rest, since they rest on the longest waves, which the interpolation makes too soft.", "The dispersion's lines are in the reciprocal axes of the conventional cell, and run from Γ up to the wave that doubles the primitive cell. A point with * is interpolated, which is least sure for the lowest branches, and can make a real mode imaginary. At ζ = 0 the longitudinal modes have their shift for that direction. Here the interpolation may well make the lowest modes too soft.", "The remaining notes are on the crystal's structure and ground state.", "The crystal lies 7 meV per atom above another structure of this formula, a measured one (COD 1530871) in space group P4_32_12, whose strongest bonds, judged by their lengths, form a three-dimensional network."]}, "run_times": {"this_property": ["r²SCAN+rVV10 single point, 2 runs (24 atoms): 18 s (48 k-points) and 25 s (64 k-points) on 4 vCPUs (AMD EPYC).", "r²SCAN+rVV10 single point, 100 runs: from 12 s (24 atoms, 64 k-points) to 69 s (96 atoms, 12 k-points) on 16 vCPUs, summing to 54 min.", "r²SCAN DFPT permittivity and Born charges with their ground state (24 atoms, 48 k-points, further k-points of its own for the field's response): 36 s on 16 vCPUs (AMD EPYC).", "phonopy, phonon spectrum and thermal properties from given force constants (24 atoms): 5 s on 4 vCPUs (AMD EPYC).", "phonopy, phonon density of states from given force constants (24 atoms): 2 s on 4 vCPUs (AMD EPYC).", "phonopy, phonon dispersion from given force constants (24 atoms): 2 s on 4 vCPUs (AMD EPYC).", "Together these used 15 vCPU-hours."]}}